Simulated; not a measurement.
{"formula": "Ca2CoGa4Ge2", "space_group": "I4/mmm", "property": "plasma frequency and Fermi velocity", "method": {"name": "r²SCAN", "program": "The DFT code and BoltzTraP2 26.3.1", "known_error": "In our tests on 28 metals, its plasma frequencies missed the measured ones by 13% in the median and were mostly too high, most of all in the magnets Fe and FeSn, at 1.7 and 2.6 times the measured."}, "notes": ["BoltzTraP2 interpolated the bands from 157 irreducible k-points. The sums over the Fermi surface are at 300 K, without spin–orbit coupling. The plasma frequency is Drude's, unscreened. All electrons are taken to have one mean free path λ, which isn't calculated. Correlations that make electrons heavier are left out.", "The remaining notes are on the crystal's structure and ground state.", "r²SCAN puts the magnetic metals Cr, Fe and Co too low in energy beside many of their compounds, so one that has been made can seem unstable, most of all where that element is among its competing phases."], "structure": {"cell": {"a": 4.152, "c": 19.78}, "sites": [["Ca", "4e", 0, 0, 0.1833], ["Co", "2a", 0, 0, 0], ["Ga", "8g", 0, 0.5, 0.0655], ["Ge", "4e", 0, 0, 0.3444]], "relaxed_in": "r²SCAN", "starting_structure": "a calculated one, made by putting other elements into a structure from the Materials Project or the Crystallography Open Database and relaxing it with the learned potential PET-OMat"}, "values": {"plasma_frequency_eV": 3.11, "rms_fermi_velocity_1e5_m_per_s": 5.49, "resistivity_times_mean_free_path_1e-16_ohm_m2": 29.2, "lowest_plasma_frequency_eV": 1.42, "highest_plasma_frequency_eV": 3.67, "resistivity_times_mean_free_path_along_best_axis_1e-16_ohm_m2": 21.3, "resistivity_times_mean_free_path_along_worst_axis_1e-16_ohm_m2": 112}, "ground_state": {"method": "r²SCAN", "program": "dft", "energy_above_hull_meV_per_atom": 36, "magnetic_order": "none"}, "notes_on_the_results": {"notes": ["The plasma frequency is 3.67 eV in the ab plane and 1.42 along c, with a root mean square of 3.11. On their own k-mesh, these sums have 0.23 states per eV and atom at the Fermi level.", "The resistivity times λ is 21.3 × 10⁻¹⁶ Ω m² in the ab plane and 112 along c, with a harmonic mean of 29.2."]}, "run_times": {"this_property": ["r²SCAN single point with band energies (9 atoms, 256 k-points, bands at 60 k-points): 17 s on 4 vCPUs (AMD EPYC).", "r²SCAN single point with band energies, 2 runs (9 atoms, 256 k-points): 12 s (bands at 157 k-points) and 20 s (bands at 320 k-points) on 16 vCPUs (AMD EPYC).", "BoltzTraP2, band interpolation and Boltzmann transport, 2 runs (9 atoms, 6 bands): 3 s (157 irreducible k-points) and 5 s (60 irreducible k-points) on 4 vCPUs (AMD EPYC).", "Together these used 10 vCPU-minutes."]}}